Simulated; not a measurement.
{"formula": "NaBS2O8", "space_group": "P2/c", "property": "point defect", "of": {"defect": "interstitial H"}, "method": {"name": "HSE06 supercell at one k-point, with the atoms held where r²SCAN left them after a search in PBEsol, and corrected for its size", "program": "VASP 6.6.1, with our DFT code for the band gap and the permittivities, and pydefect 0.10.1 for the correction", "known_error": "Hydrogen's levels were 0.09 eV from measured ones on average in eight semiconductors, though in wide gaps it came out deep where a shallow state is also seen."}, "notes": ["Charges from +1 to −1 were calculated, in a supercell of 96 atoms whose images lie 11.0 Å apart. There, at one mean-value k-point, away from Γ, VASP relaxed eleven defect structures with PBEsol, and then, with r²SCAN, the best at each charge that the defect held. A relaxation stops, often at its first step in the second functional, once it is predicted to gain under 4 meV more in the first or 8 meV in the second, and that gain is counted. One that runs out of steps may have up to 50 meV left. The size correction (after Kumagai and Oba) uses a static permittivity of 3.4 to 5.9 by axis.", "Only its likeliest places were calculated, so a lower one may have been missed. Only the nearest neighbours are listed, so longer bonds may be left out.", "The remaining notes are on the crystal's structure and ground state.", "The gap in r²SCAN is typically 20 to 30% too narrow, by our tests."], "caution": "Some of these results are doubtful; see the notes after them.", "structure": {"cell": {"a": 5.513, "b": 7.535, "c": 7.77, "beta": 108.78}, "sites": [["Na", "2e", 0, 0.066, 0.25], ["B", "2f", 0.5, 0.5457, 0.25], ["S", "4g", 0.3685, 0.2746, 0.0051], ["O", "4g", 0.1628, 0.1535, 0.9927], ["O", "4g", 0.3224, 0.4422, 0.1038], ["O", "4g", 0.3257, 0.3406, 0.8111], ["O", "4g", 0.3747, 0.2121, 0.4131]], "relaxed_in": "r²SCAN", "starting_structure": "a calculated one from the Materials Project"}, "values": {"host_band_gap_eV": 8.24, "stable_charges": [1, -1], "transition_levels": [{"charges": "+1/-1", "above_valence_band_eV": 4.85, "below_conduction_band_eV": 3.39}]}, "ground_state": {"method": "r²SCAN", "program": "our DFT code", "energy_above_hull_meV_per_atom": 0, "magnetic_order": "none"}, "notes_on_the_results": {"notes": ["VASP then ran HSE06 on three of the defect's structures and on the perfect cell, with the atoms held. Those are the states that were stable in r²SCAN or might become so, and the hybrid hasn't tested any other charge. The valence-band top is the perfect cell's highest level, moved by r²SCAN's step from its k-point to the true top, and the gap of 8.2 eV is HSE06's by our DFT code.", "As the Fermi level rises through the gap, the defect's charge goes from +1 to −1. (+1/−1) lies 4.85 eV above the valence-band top and 3.39 eV below the conduction-band bottom. It takes more than one electron at once (negative U), and there the charge 0 lies 0.44 eV higher.", "Counting from the valence-band top, the study from r²SCAN's energies, in the same gap, has (+1/−1) at 4.72 eV.", "At a charge of +1, it has 1 O at 1.05 Å. At a charge of −1, it has 1 S at 1.37 Å.", "HSE06 often makes so wide a gap too narrow, by a few tenths of an eV or, in the widest, by over 2 eV, so levels may lie further from one edge or both than is given, and one just inside the true gap may be missed."]}, "run_times": {"this_property": ["Our DFT code, r²SCAN single point (24 atoms, 36 k-points): 21 s on 4 vCPUs (Intel Xeon).", "Our DFT code, HSE06 single point (24 atoms, 20 k-points): 26 s on 16 vCPUs (AMD EPYC).", "Our DFT code, r²SCAN single point with band energies (24 atoms, 72 k-points, bands at 4 k-points): 4 s on 16 vCPUs (AMD EPYC).", "Our DFT code, r²SCAN DFPT Γ-point phonons, permittivity and Born charges with their ground state (24 atoms, 36 k-points, further k-points of its own for the field's response): 44 s on 16 vCPUs (AMD EPYC).", "pydefect, finite-size charge corrections, 14 runs: 2 to 4 s each on 4 vCPUs, summing to 44 s.", "Its runs, timed or not, include those on the perfect crystal, and the semilocal search for the defect's structures."]}}